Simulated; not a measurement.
{"formula": "Na2CeUSe4", "space_group": "P2/m", "property": "magnetic ground state among collinear orders", "method": {"name": "r²SCAN+rVV10", "program": "dft", "known_error": "On compounds of Ce, Yb and the actinides in our tests, it told rightly whether a magnet has a net moment or is an antiferromagnet in 29 of 41, and gave moments to 30 of 43 that have no magnetic order. Its competing phases and elements may have used any of our builds. Put on one zero, their energies agreed within 0.13 meV per atom in nine of ten, but about one magnetic run in fifty ended in another state."}, "notes": ["The moments are spins alone, and a site's is that within a sphere whose radius is about 0.4 of its atom's shortest bond.", "The values with spin–orbit coupling rest on a further run, with no atom moved and the spins started along c. All the others leave it out. A small change in Ce's spin doesn't show that the coupling matters little.", "r²SCAN leaves the 4f electron of trivalent Ce at the Fermi level, which can make an insulator a metal. A partly filled 4f shell has several states in r²SCAN, and a calculation can end in one that is up to 0.1 eV per atom above the lowest.", "A partly filled 5f shell has several states in r²SCAN, and a calculation can end in one that is up to 0.1 eV per atom above the lowest, with another gap and another ranking of the magnetic orders.", "The moments on uranium are the spins alone, without the orbital moment, which opposes the spin and is usually as large or larger. The real moments on uranium, and their order, may be quite different, or they may vanish.", "The fillings of the 5f orbitals in these states weren't compared, so some of the difference between them may not be a coupling of the spins.", "r²SCAN puts the filled 5f levels of uranium too high and the empty ones too low, so the real gap may be much wider than r²SCAN's.", "With spin–orbit coupling a gap in r²SCAN+rVV10 is usually too narrow, so it needn't be nearer the real one than the gap without.", "The moment on Ce is the spin alone, without the orbital moment, which opposes the spin and is usually larger."], "caution": "Some of these results are doubtful; see the notes after them.", "structure": {"cell": {"a": 7.394, "b": 4.272, "c": 7.287, "beta": 109.74}, "sites": [["Na", "1a", 0, 0, 0], ["Na", "1e", 0.5, 0.5, 0], ["Ce", "1f", 0, 0.5, 0.5], ["U", "1g", 0.5, 0, 0.5], ["Se", "2m", 0.2497, 0, 0.7407], ["Se", "2n", 0.256, 0.5, 0.2602]], "relaxed_in": "r²SCAN+rVV10", "starting_structure": "a calculated one from the Alexandria database"}, "values": {"magnetic_order": "antiferromagnetic", "kind_of_order_is_decided_in_this_method": true, "net_moment_μB_per_formula_unit": 0.0, "site_moments_μB": {"Ce": [1.02, -1.02], "U": [2.63, -2.63]}, "with_spin_orbit": {"sizes_of_spin_moments_μB": {"Ce": 1.01, "U": 2.49}}, "without_it_on_the_same_k_points": {"sizes_of_spin_moments_μB": {"Ce": 1.02, "U": 2.63}}, "list_of_orders": [{"order": "the ground state's order (spins opposed in all of the U–U pairs at 4.26 Å, all at 7.31 Å, all at 7.37 Å and half of the Ce–U pairs at 4.26 Å)", "energy_meV_per_magnetic_atom": -49}, {"order": "spins opposed in none of the U–U pairs at 4.26 Å, all at 7.31 Å, all at 7.37 Å and half of the Ce–U pairs at 4.26 Å", "energy_meV_per_magnetic_atom": -48}, {"order": "spins opposed in all of the U–U pairs at 4.26 Å, none at 7.31 Å, all at 7.37 Å and half of the Ce–U pairs at 4.26 Å", "energy_meV_per_magnetic_atom": -30}, {"order": "Ce opposed to U (spins opposed in none of the U–U pairs at 4.26 Å, none at 7.31 Å, none at 7.37 Å and all of the Ce–U pairs at 4.26 Å)", "energy_meV_per_magnetic_atom": -6.9}, {"order": "parallel spins", "energy_meV_per_magnetic_atom": 0}]}, "ground_state": {"method": "r²SCAN+rVV10", "program": "dft", "energy_above_hull_meV_per_atom": 3}, "notes_on_the_results": {"notes": ["By their coarse meshes of k-points, the list's energies can be several meV off.", "U spins are opposed in all of the U–U pairs at 4.27 Å. Ce spins are opposed in all of the Ce–Ce pairs at 4.27 Å. The spins form alternating (1 1 −1) layers, 3.5 Å apart.", "This is the lowest state found from 11 collinear starts. The list's distances and energies, per Ce or U atom, are from rougher runs with fewer k-points, on the structure relaxed from parallel spins. With the two compared states relaxed and with the full k-points, this state lies 29 meV per Ce or U atom below parallel spins. The list leaves out further states, from −21 up. In the list, the state at −6.9 is a metal."]}}